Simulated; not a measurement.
{"material": "Fm-3m Ir(111) on Pm-3m Pd₃Sn(111)", "family": "joints between two conductors", "design": {"substrate": "Pd3Sn", "film": "Ir", "fit": 1}, "method": "One abrupt interface between two stoichiometric slabs in vacuum, at 0 K, with the film strained to the substrate. Indices are on the axes of each space group's standard setting. Each crystal was relaxed beforehand in r²SCAN+rVV10 in VASP. The learned potential PET-MAD ranked its faces and endings, and with D3 chose the arrangement, and but for magnetic metals and some other magnets set the film's thinning and inner displacements and each slab's far face, which DFT holds as they are. r²SCAN+rVV10 in our DFT code (PAW, 480 eV, dipole correction) relaxed up to 6 Å on each side of the interface, and the same atoms of each slab alone, for up to three pairs of endings. The values are those of the pair with the highest work of separation less the cost of its two cuts, which is the potential's less what the bare slabs gain in DFT.", "check_against_measurements": {"summary": "The works were compared with published values for 30 pairs. The 6 pairs of solid elements, whose values rest on estimated surface energies, were 0.27 J/m² off (root mean square), but the 24 of a metal on a carbide, nitride or boride, mostly measured as liquid drops and then raised by 28% (the median by which the solid metals' calculated surface energies exceed their liquids' measured surface tensions), were 1.3 J/m² too high on average, and their differences hardly beat predicting none (1.15 against 1.26 J/m²). The work functions of 41 faces, nearly all of elements, were 0.31 eV off, and 0.11 eV too low on average. Works between other compounds, and the distance, are unchecked. About a fifth of the library was added after this comparison: most of its magnets, ordered alloys and semimetals, every crystal of over 24 atoms, and those with Pr, Nd or a noble gas.", "properties": {"work of separation": {"bar": "missed, with an error in a change of 1.18 J/m², against a bar of 0.45 and 1.44 for predicting no change", "least_change_taken_as_resolved": "1.45 J/m²"}, "contact potential": {"bar": "missed, with an error in a change of 0.41 eV, against a bar of 0.30 and 0.82 for predicting no change", "least_change_taken_as_resolved": "0.45 eV"}}}, "warnings": ["Nothing tests how far the two crystals would react in time, or whether this interface could be grown. Other faces, endings or oxygen contents can give very different values."], "substrate": {"formula": "Pd3Sn", "space_group": "Pm-3m", "lattice_lengths_A": [3.993, 3.993, 3.993], "face": "(111)", "cells_in_the_ending": 1, "outer_planes_before_relaxing": "Pd₃Sn, Pd₃Sn at 2.3 Å", "on_the_relaxed_bare_face": "each element's outermost atom lies at a depth of 0.0 Å for Sn and 0.0 Å for Pd", "bare_work_function_eV": 4.73}, "film": {"formula": "Ir", "space_group": "Fm-3m", "lattice_lengths_A": [3.833, 3.833, 3.833], "face": "(111)", "cells_in_the_ending": 1, "outer_planes_before_relaxing": "Ir, Ir at 2.2 Å", "note": "The lattice lengths are the unstrained crystal's, and the bare levels the strained film's.", "bare_work_function_eV": 5.54}, "fit": "4 cells of Ir(111) on 1 of Pd₃Sn(111), with [01-1] along [10-1], in 27.6 Å² and 44 atoms; the film is strained by +4.2% and +4.2% in the plane and −1.9% along its normal", "values": {"work_of_separation_J_per_m2": 4.0, "shortest_distance_across_A": 2.78, "contact_potential_eV": 0.8}, "standard_errors": {}, "definitions": {"work_of_separation_J_per_m2": "The energy to part the interface into two relaxed slabs, with the film still strained.", "shortest_distance_across_A": "The shortest distance between an atom of the substrate and one of the film.", "contact_potential_eV": "The film's work function less the substrate's, on the bare faces that join."}, "search": ["the learned potential PET-MAD, with D3's dispersion, relaxed 32 placings, and has a work of separation of 4.18 J/m² for this one", "Pd₃Sn ends, before relaxing and in one cell of its face, in Pd₃Sn, Pd₃Sn at 2.3 Å"], "other_endings": [], "bonding": "shortest distance across 2.78 Å (Ir–Pd, the film's atom first); contacts within 1.17 times their covalent radii and 0.7 Å of both atoms' shortest: Ir–Pd 32.6 per nm² at 2.78–2.81 Å, Ir–Sn 10.9 per nm² at 2.81 Å", "structure": {"cell_A": [[5.647, 0.0, 0.0], [-2.824, 4.89, 0.0], [0.0, 0.0, 35.84]], "symbols": "Pd Pd Pd Sn Pd Pd Pd Sn Pd Pd Pd Sn Pd Pd Pd Sn Pd Pd Pd Sn Ir Ir Ir Ir Ir Ir Ir Ir Ir Ir Ir Ir Ir Ir Ir Ir Ir Ir Ir Ir Ir Ir Ir Ir", "substrate_atoms": 20, "positions_from_the_learned_potential_A": [[4.24, 0.81, 6.91], [2.82, 3.26, 6.9], [1.41, 0.81, 6.9], [-0.0, 3.26, 6.81], [1.4, 2.45, 9.15], [-0.0, 4.89, 9.16], [-1.41, 2.45, 9.16], [-2.82, 4.89, 9.14], [-1.41, 4.08, 11.44], [-0.0, 1.63, 11.44], [1.41, 4.08, 11.44], [2.82, 1.63, 11.44], [4.23, 0.81, 13.73], [2.83, 3.26, 13.72], [1.41, 0.82, 13.72], [0.0, 3.26, 13.74], [1.41, 2.45, 16.0], [2.82, 0.01, 16.01], [4.23, 2.45, 16.0], [-0.0, 0.0, 16.01], [1.41, 0.83, 29.03], [1.41, 2.45, 26.93], [-0.0, 1.64, 24.76], [1.41, 0.82, 22.56], [1.42, 2.44, 20.41], [0.0, 1.67, 18.26], [2.82, 3.27, 29.03], [-0.0, 0.01, 26.93], [1.41, 4.08, 24.76], [2.82, 3.27, 22.56], [0.0, 0.01, 20.38], [1.38, 4.06, 18.26], [4.24, 0.83, 29.03], [-1.41, 2.45, 26.93], [2.82, 1.64, 24.76], [4.24, 0.82, 22.56], [4.23, 2.45, 20.41], [2.83, 1.64, 18.28], [0.0, 3.27, 29.03], [2.82, 0.01, 26.93], [-1.41, 4.08, 24.76], [0.0, 3.27, 22.55], [2.83, 0.02, 20.41], [-1.38, 4.06, 18.26]], "relaxed_positions_A": [[4.24, 0.81, 6.91], [2.82, 3.26, 6.9], [1.41, 0.81, 6.9], [-0.0, 3.26, 6.81], [1.4, 2.45, 9.15], [-0.0, 4.89, 9.16], [-1.41, 2.45, 9.16], [-2.82, 4.89, 9.14], [-1.41, 4.08, 11.44], [0.0, 1.63, 11.44], [1.41, 4.08, 11.44], [2.82, 1.63, 11.44], [4.24, 0.81, 13.74], [2.83, 3.26, 13.74], [1.41, 0.81, 13.74], [-0.0, 3.26, 13.72], [1.41, 2.45, 16.02], [2.82, 0.0, 16.02], [4.23, 2.45, 16.02], [0.0, 0.0, 16.02], [1.38, 0.84, 29.03], [1.38, 2.47, 26.93], [-0.03, 1.65, 24.76], [1.39, 0.82, 22.58], [1.42, 2.45, 20.42], [-0.0, 1.68, 18.28], [2.8, 3.28, 29.03], [-0.03, 0.02, 26.93], [1.38, 4.1, 24.76], [2.81, 3.28, 22.58], [-0.02, 0.01, 20.39], [1.37, 4.06, 18.28], [4.21, 0.84, 29.03], [-1.44, 2.47, 26.93], [2.79, 1.65, 24.76], [4.23, 0.82, 22.58], [4.21, 2.45, 20.42], [2.82, 1.64, 18.3], [-0.03, 3.28, 29.03], [2.79, 0.02, 26.93], [-1.44, 4.1, 24.76], [-0.01, 3.27, 22.58], [2.8, 0.03, 20.42], [-1.38, 4.06, 18.28]], "largest_force_eV_per_A": 0.015}, "run_times": ["structure search with the learned potential PET-MAD and D3 (44 atoms): 86 s on 16 vCPUs (Intel Xeon).", "r²SCAN+rVV10 relaxation of a slab in our DFT code, 3 runs (20 to 44 atoms): 22 to 123 s each on 16 vCPUs (AMD EPYC, Intel Xeon).", "r²SCAN+rVV10 single point of a slab in our DFT code, 3 runs (20 to 44 atoms): 42 to 148 s each on 16 vCPUs (AMD EPYC, Intel Xeon)."]}